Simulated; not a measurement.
{"formula": "SrPdZn", "space_group": "Pnma", "property": "shifts of the vibrations at Γ with pressure", "method": {"name": "harmonic modes at Γ, from force constants by perturbation theory in r²SCAN, in cells with 2% less and more volume, with the shape and atoms relaxed", "program": "The DFT code, with our own scripts for the modes and their slopes", "known_error": "In our only test on a metal, Sb, the slope was nearly twice the measured one, while in 14 insulators without moments, half of 62 measured slopes, all under 10 cm⁻¹ per GPa, were met within 0.4."}, "notes": ["A Grüneisen parameter is −d ln ν/d ln V, and a slope is that times the frequency over the bulk modulus, both at zero pressure and 0 K.", "In our tests, two codes' Grüneisen parameters differed by up to 0.15 for lines above 170 cm⁻¹, and mostly by up to 0.4 for those from 90 to 150, and none under 90 was compared. For a line near 90 cm⁻¹ that pressure softens fast, they were −5.9 and −4.4.", "In our tests on 20 non-magnetic metals in r²SCAN, 1.5 times the k-points along each axis changed the highest line's Grüneisen parameter by 3% or less in 18, and by 10 and 14% in the other two.", "The k-points can move a metal's low modes far: in our tests a denser mesh raised one by half in one metal, and made a large imaginary one real in another."], "caution": "Some of these results are doubtful; see the notes after them.", "structure": {"cell": {"a": 7.509, "b": 4.557, "c": 7.791}, "sites": [["Sr", "4c", 0.0087, 0.25, 0.1961], ["Pd", "4c", 0.3081, 0.25, 0.9074], ["Zn", "4c", 0.1722, 0.25, 0.5828]], "relaxed_in": "r²SCAN", "starting_structure": "a calculated one from the Materials Cloud three-dimensional crystals database, as copied in the data set Massive Atomic Diversity"}, "values": {"highest_mode_slope_cm-1_per_GPa": 4.5, "highest_mode_gruneisen_parameter": 1.6, "least_gruneisen_parameter_of_modes_from_50_cm-1": 0.2, "modes": [{"frequency_cm-1": 55, "symmetry": "Ag", "allowed_in": "Raman", "gruneisen_parameter": 0.2, "slope_cm-1_per_GPa": 0.2, "kinetic_energy_and_motion": "Pd 66%, Zn 29%"}, {"frequency_cm-1": 69, "symmetry": "Au", "allowed_in": "neither Raman nor infrared", "gruneisen_parameter": 1.4, "slope_cm-1_per_GPa": 1.6, "kinetic_energy_and_motion": "Pd 45%, Sr 35%, Zn 20%"}, {"frequency_cm-1": 76, "symmetry": "B3g", "allowed_in": "Raman", "gruneisen_parameter": 1.2, "slope_cm-1_per_GPa": 1.6, "kinetic_energy_and_motion": "Pd 78%, Zn 22%"}, {"frequency_cm-1": 76, "symmetry": "Ag", "allowed_in": "Raman", "gruneisen_parameter": 2.0, "slope_cm-1_per_GPa": 2.7, "kinetic_energy_and_motion": "Pd 77%, Sr 20%"}, {"frequency_cm-1": 77, "symmetry": "B1u", "allowed_in": "infrared", "gruneisen_parameter": 2.5, "slope_cm-1_per_GPa": 3.3, "kinetic_energy_and_motion": "Pd 87%"}, {"frequency_cm-1": 82, "symmetry": "B2g", "allowed_in": "Raman", "gruneisen_parameter": 3.1, "slope_cm-1_per_GPa": 4.3, "kinetic_energy_and_motion": "Pd 87%"}, {"frequency_cm-1": 84, "symmetry": "Ag", "allowed_in": "Raman", "gruneisen_parameter": 3.1, "slope_cm-1_per_GPa": 4.4, "kinetic_energy_and_motion": "Sr 58%, Zn 25%, Pd 17%"}, {"frequency_cm-1": 85, "symmetry": "B1g", "allowed_in": "Raman", "gruneisen_parameter": 0.8, "slope_cm-1_per_GPa": 1.2, "kinetic_energy_and_motion": "Pd 80%, Zn 20%"}, {"frequency_cm-1": 86, "symmetry": "B3u", "allowed_in": "infrared", "gruneisen_parameter": 1.8, "slope_cm-1_per_GPa": 2.6, "kinetic_energy_and_motion": "Sr 69%, Zn 16%"}, {"frequency_cm-1": 88, "symmetry": "B3u", "allowed_in": "infrared", "gruneisen_parameter": 3.4, "slope_cm-1_per_GPa": 5.1, "kinetic_energy_and_motion": "Pd 69%, Sr 26%"}, {"frequency_cm-1": 88, "symmetry": "B2g", "allowed_in": "Raman", "gruneisen_parameter": 2.2, "slope_cm-1_per_GPa": 3.4, "kinetic_energy_and_motion": "Pd 65%, Sr 20%"}, {"frequency_cm-1": 92, "symmetry": "B1g", "allowed_in": "Raman", "gruneisen_parameter": 1.6, "slope_cm-1_per_GPa": 2.4, "kinetic_energy_and_motion": "Sr 69%, Zn 23%"}, {"frequency_cm-1": 100, "symmetry": "B1u", "allowed_in": "infrared", "gruneisen_parameter": 1.9, "slope_cm-1_per_GPa": 3.3, "kinetic_energy_and_motion": "Zn 48%, Pd 26%, Sr 26%"}, {"frequency_cm-1": 104, "symmetry": "Ag", "allowed_in": "Raman", "gruneisen_parameter": 2.0, "slope_cm-1_per_GPa": 3.5, "kinetic_energy_and_motion": "Sr 46%, Zn 31%, Pd 23%"}, {"frequency_cm-1": 105, "symmetry": "B2g", "allowed_in": "Raman", "gruneisen_parameter": 1.6, "slope_cm-1_per_GPa": 2.9, "kinetic_energy_and_motion": "Zn 72%, Pd 16%"}, {"frequency_cm-1": 106, "symmetry": "Au", "allowed_in": "neither Raman nor infrared", "gruneisen_parameter": 1.4, "slope_cm-1_per_GPa": 2.5, "kinetic_energy_and_motion": "Sr 59%, Pd 41%"}, {"frequency_cm-1": 109, "symmetry": "B3u", "allowed_in": "infrared", "gruneisen_parameter": 2.1, "slope_cm-1_per_GPa": 4.0, "kinetic_energy_and_motion": "Pd 71%, Zn 18%"}, {"frequency_cm-1": 111, "symmetry": "B2g", "allowed_in": "Raman", "gruneisen_parameter": 2.2, "slope_cm-1_per_GPa": 4.3, "kinetic_energy_and_motion": "Zn 44%, Pd 29%, Sr 27%"}, {"frequency_cm-1": 112, "symmetry": "B3g", "allowed_in": "Raman", "gruneisen_parameter": 1.6, "slope_cm-1_per_GPa": 3.1, "kinetic_energy_and_motion": "Sr 85%"}, {"frequency_cm-1": 114, "symmetry": "B1u", "allowed_in": "infrared", "gruneisen_parameter": 2.9, "slope_cm-1_per_GPa": 5.7, "kinetic_energy_and_motion": "Zn 44%, Pd 43%"}, {"frequency_cm-1": 114, "symmetry": "B2u", "allowed_in": "infrared", "gruneisen_parameter": 2.0, "slope_cm-1_per_GPa": 3.9, "kinetic_energy_and_motion": "Pd 53%, Sr 45%"}, {"frequency_cm-1": 125, "symmetry": "B3u", "allowed_in": "infrared", "gruneisen_parameter": 2.2, "slope_cm-1_per_GPa": 4.8, "kinetic_energy_and_motion": "Zn 60%, Sr 37%"}, {"frequency_cm-1": 131, "symmetry": "Ag", "allowed_in": "Raman", "gruneisen_parameter": 2.4, "slope_cm-1_per_GPa": 5.4, "kinetic_energy_and_motion": "Zn 83%"}, {"frequency_cm-1": 140, "symmetry": "B2g", "allowed_in": "Raman", "gruneisen_parameter": 1.4, "slope_cm-1_per_GPa": 3.2, "kinetic_energy_and_motion": "Sr 78%, Zn 22%"}, {"frequency_cm-1": 144, "symmetry": "B1u", "allowed_in": "infrared", "gruneisen_parameter": 1.6, "slope_cm-1_per_GPa": 4.0, "kinetic_energy_and_motion": "Sr 79%, Zn 20%"}, {"frequency_cm-1": 144, "symmetry": "Au", "allowed_in": "neither Raman nor infrared", "gruneisen_parameter": 1.6, "slope_cm-1_per_GPa": 3.9, "kinetic_energy_and_motion": "Zn 79%"}, {"frequency_cm-1": 145, "symmetry": "B3u", "allowed_in": "infrared", "gruneisen_parameter": 1.6, "slope_cm-1_per_GPa": 4.1, "kinetic_energy_and_motion": "Zn 75%, Sr 23%"}, {"frequency_cm-1": 149, "symmetry": "B3g", "allowed_in": "Raman", "gruneisen_parameter": 1.5, "slope_cm-1_per_GPa": 3.9, "kinetic_energy_and_motion": "Zn 67%, Pd 18%, Sr 15%"}, {"frequency_cm-1": 149, "symmetry": "Ag", "allowed_in": "Raman", "gruneisen_parameter": 1.8, "slope_cm-1_per_GPa": 4.7, "kinetic_energy_and_motion": "Sr 66%, Zn 29%"}, {"frequency_cm-1": 152, "symmetry": "B1u", "allowed_in": "infrared", "gruneisen_parameter": 1.8, "slope_cm-1_per_GPa": 4.6, "kinetic_energy_and_motion": "Zn 56%, Sr 43%"}, {"frequency_cm-1": 153, "symmetry": "B2u", "allowed_in": "infrared", "gruneisen_parameter": 1.4, "slope_cm-1_per_GPa": 3.6, "kinetic_energy_and_motion": "Zn 72%, Sr 22%"}, {"frequency_cm-1": 157, "symmetry": "B1g", "allowed_in": "Raman", "gruneisen_parameter": 1.7, "slope_cm-1_per_GPa": 4.7, "kinetic_energy_and_motion": "Zn 57%, Sr 31%"}, {"frequency_cm-1": 161, "symmetry": "B2g", "allowed_in": "Raman", "gruneisen_parameter": 1.6, "slope_cm-1_per_GPa": 4.5, "kinetic_energy_and_motion": "Sr 56%, Zn 42%"}], "bulk_modulus_GPa": 58, "percent_change_of_axes_for_1_percent_of_volume": {"a": 0.45, "b": 0.25, "c": 0.3}}, "ground_state": {"method": "r²SCAN", "program": "dft", "energy_above_hull_meV_per_atom": 0, "magnetic_order": "none"}, "notes_on_the_results": {"notes": ["If it's really a metal, free electrons largely hide the infrared lines.", "A separate calculation of its harmonic spectrum, by frozen waves, found no imaginary mode at its own wavevectors."]}, "run_times": {"this_property": ["r²SCAN relaxation in a fixed cell, 8 runs (12 atoms, 350 k-points): from 16 s (2 steps) to 30 s (4 steps) on 16 vCPUs (AMD EPYC), summing to 2.8 min.", "r²SCAN DFPT Γ-point phonons with their ground state, 3 runs (12 atoms, 350 k-points): 20 to 22 min each on 16 vCPUs (AMD EPYC), summing to 64 min.", "Together these used 18 vCPU-hours."]}}